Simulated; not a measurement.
{"formula": "ZnSb2O6", "space_group": "P4_2/mnm", "property": "point defect", "of": {"defect": "Si on Sb's site"}, "method": {"name": "HSE06 supercell at one k-point, with the atoms held where r²SCAN left them after a search in PBEsol, and corrected for its size", "program": "VASP 6.6.1, with our DFT code for the band gap and the permittivities, and pydefect 0.10.1 for the correction"}, "notes": ["Charges from +1 to −1 were calculated, in a supercell of 90 atoms whose images lie 10.4 Å apart. There, at one mean-value k-point, away from Γ, VASP relaxed nine defect structures with PBEsol, and then, with r²SCAN, the best at each charge that the defect held. A relaxation stops, often at its first step in the second functional, once it is predicted to gain under 4 meV more in the first or 8 meV in the second, and that gain is counted. One that runs out of steps may have up to 50 meV left. The size correction (after Kumagai and Oba) uses a static permittivity of 10.0 to 12.6 by axis.", "VASP then ran HSE06 on four of the defect's structures and on the perfect cell, with the atoms held. Those are the states that were stable in r²SCAN or might become so, and the hybrid hasn't tested any other charge. The valence-band top is the perfect cell's highest level, moved by r²SCAN's step from its k-point to the true top, and the gap of 2.8 eV is HSE06's by our DFT code. These values leave out spin–orbit coupling, which hardly changes the ground state's gap.", "Only the nearest neighbours are listed, so longer bonds may be left out.", "The remaining notes are on the crystal's structure and ground state.", "The gap of an oxide of Zn, Cd, In or tetravalent Sn in r²SCAN is often half the real one."], "caution": "Some of these results are doubtful; see the notes after them.", "structure": {"cell": {"a": 4.682, "c": 9.294}, "sites": [["Zn", "2a", 0, 0, 0], ["Sb", "4e", 0, 0, 0.3322], ["O", "4f", 0.3111, 0.3111, 0], ["O", "8j", 0.3007, 0.3007, 0.3267]], "relaxed_in": "r²SCAN", "starting_structure": "a measured one from the Crystallography Open Database"}, "values": {"host_band_gap_eV": 2.77, "stable_charges": [0, -1], "transition_levels": [{"charges": "0/-1", "above_valence_band_eV": 1.01, "below_conduction_band_eV": 1.76}]}, "ground_state": {"method": "r²SCAN", "program": "our DFT code", "energy_above_hull_meV_per_atom": 0, "magnetic_order": "none"}, "notes_on_the_results": {"notes": ["As the Fermi level rises through the gap, the defect's charge goes from 0 to −1. (0/−1) lies 1.01 eV above the valence-band top and 1.76 eV below the conduction-band bottom. No positive state was found to be stable in the gap (though the crossing (+1/0) lies only 0.10 eV inside the valence band).", "Counting from the valence-band top, the study from r²SCAN's energies, in the same gap, has (0/−1) at 1.29 eV.", "At a charge of −1, it has 6 O at 1.80 to 1.86 Å, where Sb had 6 O at 1.99 Å. At a charge of 0, with one unpaired electron and 69% of the atoms' spin on one O, it has 6 O at 1.77 to 1.97 Å, where Sb had 6 O at 1.99 Å.", "At a charge of +1, HSE06 leaves a force of 1.0 eV/Å, net of any in the perfect cell, on an atom of a localised state that misses being stable by 0.10 eV, so that state might gain up to some tenths of an eV by relaxing.", "HSE06 often makes so wide a gap too narrow, by a few tenths of an eV or, in the widest, by over 2 eV, so levels may lie further from one edge or both than is given, and one just inside the true gap may be missed."], "on_the_method": {"known_error": "Only two deep acceptors' levels were checked, which were 0.06 and 0.13 eV deeper than measured."}}, "run_times": {"this_property": ["Our DFT code, r²SCAN single point (18 atoms, 75 k-points): 7 s on 4 vCPUs (Intel Xeon 6975P-C).", "Our DFT code, HSE06 single point with band energies (18 atoms, 75 k-points, bands at 2 k-points): 68 s on 16 vCPUs (AMD EPYC).", "Our DFT code, r²SCAN single point with band energies (18 atoms, 108 k-points, bands at 4 k-points): 11 s on 4 vCPUs (Intel Xeon Platinum 8488C).", "Our DFT code, r²SCAN DFPT Γ-point phonons, permittivity and Born charges with their ground state (18 atoms, 64 k-points, further k-points of its own for the field's response): 2.4 min on 4 vCPUs (AMD EPYC).", "pydefect, finite-size charge corrections, 19 runs: 2 to 5 s each on 4 vCPUs (AMD EPYC), summing to 53 s.", "Its runs, timed or not, include those on the perfect crystal, and the semilocal search for the defect's structures."]}}